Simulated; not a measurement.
{"material": "amorphous SiO₂/largely crystalline HfO₂ with an oxide layer of 75% Pb and 25% V", "family": "dipole layers between amorphous silica and largely crystalline hafnia", "design": {"dopant": "Pb", "codopant": "V", "share": 25}, "added_cations_1e14_per_cm2": {"Pb": 5.44, "V": 1.81}, "method": "Learned potentials made this structure. NEP89 quenched the two films, and PET-MAD relaxed them, and then, with every mass set to 25 u, melted the middle of the stack at 5000 K, held it at 3200 K for 4.5 ps, cooled it to 1400 K in 9 ps and then to 100 K, and relaxed it. r²SCAN at 500 eV (PAW, Γ point, dipole correction) then relaxed it for up to 12 steps, towards 0.12 eV/Å. Atoms tagged 0 stayed where the potentials put them, and those tagged 2 moved as one body. The undoped stacks' and crystalline oxides' values were calculated beforehand in the DFT code, with the same PAW files. A threshold shift is the vacuum step of a blank, which is the same stack with a layer of HfO₂, less this stack's.", "check_against_measurements": "This method missed its check: for six elements, differences between mean shifts were 0.32 V off, where 0.25 was allowed and predicting no change gives 0.44. That supports a large change's direction, and not its size. The other quantities are unchecked. No measured shift was compared for Pb. No measured shift was compared for V.", "limits": "There is no silicon channel, gate metal or fixed charge, and the layer was put at the interface by hand. The potentials have no explicit long-range electrostatics. PET-MAD's energies favour large dipoles more than r²SCAN's do, so it probably exaggerates differences between layers. The slab's free faces can set its gap. The melt's height is fixed by an assumed volume for each oxide, which the added thickness mostly repeats.", "note": "This is one small glass. Its step scatters from glass to glass by 0.6 to 1.2 V, depending on the layer, so only the mean of many is a prediction. A state's shares are as the DFT code divides it among the atoms, and another division would give other shares.", "zero_of_the_shifts": "The blank only adds HfO₂ to HfO₂, which should shift nothing, yet its vacuum step lies 0.26 ± 0.05 V from that of the stack with no layer, for an unknown cause. So the zero of these shifts is unsure by about that much, and those from the blank were mostly more negative than the measured ones.", "threshold_shift_of_all_cells_V": {"mean": -0.784, "standard_error": 0.07, "cells": 127, "mean_from_the_stack_with_no_layer": -0.523}, "r2SCAN": {"vacuum_step_hafnia_less_silica_eV": -0.502, "slab_gap_eV": 1.637, "highest_filled_state_shares": {"O": 0.95, "Si": 0.0, "Hf": 0.05, "Pb": 0.0, "V": 0.0}, "lowest_empty_state_shares": {"O": 0.29, "Si": 0.01, "Hf": 0.01, "Pb": 0.01, "V": 0.68}, "threshold_shift_V": -1.022, "largest_force_left_eV_per_angstrom": 0.116, "dopants": {"Pb": {"effective_coordination_number": 4.49, "oxygen_bond_angstrom": 2.448, "share_of_its_oxygens_on_Si": 0.22, "share_of_its_oxygens_on_Hf": 0.74}, "V": {"effective_coordination_number": 3.82, "oxygen_bond_angstrom": 1.707, "share_of_its_oxygens_on_Si": 0.38, "share_of_its_oxygens_on_Hf": 0.38}}, "Si_O_Si_bridges": 45, "oxygens_on_one_Si": 6, "O_O_bonds": 0}, "structure_from_the_learned_potentials": {"cell_angstrom": [10.5, 10.5, 30.0], "elements": "O Si Si O O O Si O O O O Si O Si Si O Si Si O O O Si Si O O O O O O O O O Si O O O Si Si O O O Si O O O O Si O Si O Si O O O O Si O O Si Si O O Si Si O O Si O Si O O O Hf O O Hf O O Hf O O O Hf Hf Hf O O Hf O O Hf O O Hf O O O Hf O O O O O O Hf Hf O O O O O O O O O O O Hf Hf O O O O O O Hf Hf O O Hf O O Hf Hf Hf O O O O Hf O Hf Hf Hf O O O Pb V O Pb O O V O O Pb Pb O Pb Pb O O", "tags": "1101111001111010111110111011011110010100000000110000011001111100100100001221221122211221221112221111111221112112122212211121221222112222211112211111111111111111111", "positions_angstrom": [[1.606, 2.665, 9.757], [1.754, 7.948, 9.517], [0.545, 3.571, 8.979], [9.049, 1.089, 13.323], [0.044, 4.688, 10.102], [9.615, 1.264, 10.535], [5.504, 3.088, 13.71], [4.433, 6.752, 5.392], [5.133, 9.379, 5.888], [8.666, 9.402, 10.722], [4.857, 5.499, 9.629], [10.072, 6.154, 10.648], [4.216, 4.084, 17.163], [8.955, 9.348, 7.029], [3.271, 1.298, 13.403], [5.259, 4.156, 5.448], [8.241, 6.442, 12.977], [7.244, 9.065, 11.48], [6.082, 9.049, 17.132], [4.462, 0.415, 10.376], [7.196, 5.222, 12.647], [8.358, 6.497, 8.282], [3.211, 10.175, 11.076], [5.89, 3.058, 12.149], [3.746, 7.225, 13.525], [4.256, 7.725, 7.83], [8.737, 6.529, 9.827], [9.658, 6.119, 12.216], [6.817, 6.023, 8.206], [4.63, 1.796, 14.132], [8.397, 6.629, 14.567], [6.663, 10.101, 12.544], [5.816, 10.465, 9.584], [9.848, 2.943, 8.005], [9.446, 10.3, 8.243], [3.507, 10.255, 12.729], [4.066, 5.213, 5.826], [1.718, 2.055, 11.239], [5.896, 3.523, 7.858], [5.955, 1.586, 5.933], [10.474, 4.151, 5.716], [6.244, 3.152, 6.313], [1.408, 8.662, 8.066], [2.59, 8.597, 5.825], [10.284, 9.016, 6.103], [8.441, 7.936, 7.603], [7.158, 3.942, 11.666], [1.802, 0.464, 10.951], [6.064, 0.06, 6.547], [7.864, 3.404, 6.126], [1.165, 8.214, 6.533], [2.559, 4.74, 5.379], [1.379, 4.453, 7.882], [7.24, 0.791, 9.658], [3.032, 2.347, 12.162], [1.242, 4.994, 6.33], [0.971, 6.608, 6.362], [2.462, 6.517, 9.309], [9.512, 1.949, 12.003], [8.759, 0.166, 9.705], [6.185, 8.984, 10.187], [7.067, 4.163, 10.092], [9.262, 3.897, 6.79], [3.867, 6.323, 8.619], [2.84, 8.76, 10.424], [5.434, 0.229, 8.046], [4.122, 8.143, 6.231], [0.504, 7.472, 10.418], [6.134, 4.733, 8.92], [9.126, 5.378, 7.432], [7.634, 10.082, 6.39], [3.843, 5.244, 7.425], [3.598, 6.103, 17.455], [5.612, 7.551, 22.805], [5.61, 10.274, 22.611], [5.24, 2.772, 18.278], [9.111, 7.55, 22.803], [7.363, 5.064, 24.566], [7.73, 0.024, 17.429], [3.765, 9.975, 15.809], [9.114, 10.274, 22.612], [0.361, 2.624, 24.616], [9.111, 3.772, 24.193], [9.185, 10.429, 20.412], [3.99, 9.955, 17.777], [3.86, 5.065, 24.566], [9.109, 2.3, 22.803], [9.136, 6.645, 20.14], [3.86, 7.873, 24.618], [7.361, 2.623, 24.621], [6.461, 7.89, 18.623], [0.395, 0.999, 20.848], [9.844, 8.551, 20.124], [9.113, 9.021, 24.195], [0.362, 7.873, 24.618], [0.362, 10.315, 24.568], [6.959, 2.931, 14.529], [1.218, 4.576, 19.966], [9.576, 4.626, 19.539], [5.366, 6.151, 18.627], [2.644, 3.332, 20.322], [3.314, 8.018, 17.741], [7.217, 6.502, 20.83], [0.36, 5.065, 24.566], [2.112, 3.771, 24.193], [9.245, 3.172, 18.15], [3.832, 6.302, 20.982], [0.792, 2.837, 18.584], [7.361, 10.314, 24.568], [7.439, 0.936, 21.023], [1.979, 5.621, 18.53], [9.113, 5.024, 22.609], [3.934, 0.959, 20.852], [2.112, 10.273, 22.611], [5.612, 5.025, 22.61], [5.612, 2.3, 22.806], [7.494, 9.499, 19.362], [5.612, 3.771, 24.193], [7.361, 6.436, 23.092], [9.369, 4.406, 16.662], [3.405, 1.66, 17.972], [0.48, 6.273, 20.936], [2.112, 2.299, 22.803], [8.992, 1.073, 18.686], [3.862, 2.624, 24.619], [3.861, 1.184, 23.094], [5.461, 5.376, 20.555], [7.362, 7.872, 24.62], [2.11, 5.024, 22.61], [2.112, 9.02, 24.194], [8.99, 1.701, 16.072], [8.936, 9.263, 16.714], [0.36, 6.435, 23.092], [5.612, 9.021, 24.195], [0.36, 1.185, 23.093], [2.111, 7.551, 22.802], [3.861, 10.315, 24.569], [5.705, 0.751, 18.479], [4.948, 8.905, 19.667], [2.15, 1.466, 19.827], [2.294, 10.148, 18.896], [7.36, 1.185, 23.094], [3.861, 6.436, 23.092], [5.698, 0.066, 20.482], [2.037, 1.136, 14.404], [4.73, 4.43, 14.11], [0.51, 2.488, 12.212], [7.259, 4.907, 16.1], [8.048, 1.493, 14.74], [8.533, 3.192, 11.953], [1.971, 9.437, 14.798], [5.004, 6.612, 15.802], [6.99, 0.349, 15.37], [3.971, 6.005, 14.604], [2.587, 5.789, 15.604], [7.465, 7.68, 12.283], [2.177, 2.967, 16.574], [5.697, 9.041, 14.363], [8.272, 6.894, 18.294], [2.204, 8.162, 20.189], [9.765, 7.237, 16.441], [5.477, 3.515, 20.024], [7.162, 3.047, 17.717]]}, "structure_after_r2SCAN": {"cell_angstrom": [10.5, 10.5, 30.0], "elements": "O Si Si O O O Si O O O O Si O Si Si O Si Si O O O Si Si O O O O O O O O O Si O O O Si Si O O O Si O O O O Si O Si O Si O O O O Si O O Si Si O O Si Si O O Si O Si O O O Hf O O Hf O O Hf O O O Hf Hf Hf O O Hf O O Hf O O Hf O O O Hf O O O O O O Hf Hf O O O O O O O O O O O Hf Hf O O O O O O Hf Hf O O Hf O O Hf Hf Hf O O O O Hf O Hf Hf Hf O O O Pb V O Pb O O V O O Pb Pb O Pb Pb O O", "tags": "1101111001111010111110111011011110010100000000110000011001111100100100001221221122211221221112221111111221112112122212211121221222112222211112211111111111111111111", "positions_angstrom": [[1.607, 2.677, 9.784], [1.754, 7.914, 9.495], [0.545, 3.571, 8.979], [9.011, 0.93, 13.178], [0.054, 4.686, 10.093], [9.659, 1.234, 10.482], [5.554, 2.857, 13.593], [4.433, 6.752, 5.392], [5.133, 9.379, 5.888], [8.68, 9.367, 10.707], [4.858, 5.502, 9.63], [10.085, 6.142, 10.643], [4.346, 3.68, 16.93], [8.955, 9.348, 7.029], [3.31, 1.086, 13.376], [5.259, 4.156, 5.448], [8.241, 6.343, 12.938], [7.258, 8.991, 11.455], [6.222, 8.602, 16.948], [4.495, 0.384, 10.362], [7.201, 5.115, 12.618], [8.358, 6.497, 8.282], [3.237, 10.105, 10.997], [6.011, 2.846, 12.046], [3.739, 7.076, 13.461], [4.256, 7.725, 7.83], [8.763, 6.536, 9.816], [9.681, 6.064, 12.208], [6.817, 6.023, 8.206], [4.704, 1.561, 14.039], [8.388, 6.539, 14.522], [6.671, 9.975, 12.551], [5.844, 10.437, 9.575], [9.848, 2.943, 8.005], [9.446, 10.3, 8.243], [3.496, 10.081, 12.637], [4.066, 5.213, 5.826], [1.743, 1.964, 11.221], [5.896, 3.523, 7.858], [5.955, 1.586, 5.933], [10.474, 4.151, 5.716], [6.244, 3.152, 6.313], [1.408, 8.662, 8.066], [2.59, 8.597, 5.825], [10.284, 9.016, 6.103], [8.441, 7.936, 7.603], [7.217, 3.842, 11.624], [1.831, 0.392, 10.832], [6.064, 0.06, 6.547], [7.864, 3.404, 6.126], [1.165, 8.214, 6.533], [2.559, 4.74, 5.379], [1.379, 4.453, 7.882], [7.258, 0.77, 9.658], [3.056, 2.177, 12.167], [1.242, 4.994, 6.33], [0.971, 6.608, 6.362], [2.436, 6.478, 9.261], [9.544, 1.876, 11.965], [8.771, 0.136, 9.704], [6.217, 8.947, 10.139], [7.094, 4.151, 10.064], [9.262, 3.897, 6.79], [3.867, 6.323, 8.619], [2.9, 8.689, 10.348], [5.434, 0.229, 8.046], [4.122, 8.143, 6.231], [0.53, 7.457, 10.438], [6.134, 4.733, 8.92], [9.126, 5.378, 7.432], [7.634, 10.082, 6.39], [3.843, 5.244, 7.425], [3.721, 5.676, 17.296], [5.739, 7.027, 22.592], [5.737, 9.75, 22.398], [5.311, 2.35, 18.061], [9.238, 7.026, 22.59], [7.49, 4.541, 24.353], [7.811, -0.356, 17.284], [3.917, 9.53, 15.606], [9.241, 9.75, 22.399], [0.488, 2.1, 24.403], [9.238, 3.248, 23.98], [9.311, 9.986, 20.212], [4.094, 9.53, 17.59], [3.987, 4.541, 24.353], [9.236, 1.776, 22.59], [9.261, 6.206, 19.96], [3.987, 7.349, 24.405], [7.488, 2.099, 24.408], [6.568, 7.462, 18.459], [0.521, 0.528, 20.649], [9.985, 8.113, 19.9], [9.24, 8.497, 23.982], [0.489, 7.349, 24.405], [0.489, 9.792, 24.356], [6.991, 2.697, 14.447], [1.333, 4.121, 19.759], [9.674, 4.216, 19.342], [5.515, 5.698, 18.43], [2.777, 2.885, 20.07], [3.471, 7.586, 17.567], [7.338, 6.032, 20.622], [0.487, 4.542, 24.353], [2.239, 3.247, 23.98], [9.34, 2.769, 17.97], [3.958, 5.813, 20.758], [0.868, 2.386, 18.415], [7.488, 9.79, 24.356], [7.566, 0.481, 20.821], [2.098, 5.14, 18.314], [9.24, 4.501, 22.396], [4.038, 0.49, 20.645], [2.239, 9.75, 22.398], [5.739, 4.501, 22.397], [5.739, 1.776, 22.593], [7.617, 9.064, 19.176], [5.739, 3.248, 23.98], [7.488, 5.912, 22.88], [9.477, 4.03, 16.501], [3.497, 1.229, 17.746], [0.614, 5.823, 20.727], [2.239, 1.775, 22.59], [9.09, 0.673, 18.51], [3.988, 2.1, 24.406], [3.988, 0.661, 22.881], [5.589, 4.892, 20.354], [7.489, 7.349, 24.407], [2.237, 4.501, 22.397], [2.239, 8.497, 23.981], [9.044, 1.427, 15.894], [9.044, 8.953, 16.499], [0.487, 5.911, 22.879], [5.739, 8.497, 23.982], [0.487, 0.661, 22.88], [2.238, 7.027, 22.589], [3.988, 9.791, 24.356], [5.817, 0.327, 18.27], [5.068, 8.478, 19.484], [2.26, 1.022, 19.622], [2.391, 9.707, 18.679], [7.487, 0.661, 22.882], [3.988, 5.912, 22.879], [5.815, -0.356, 20.285], [2.138, 0.85, 14.424], [4.71, 4.187, 13.875], [0.556, 2.345, 12.242], [7.38, 4.612, 16.065], [8.028, 1.222, 14.632], [8.642, 3.178, 11.897], [2.125, 9.023, 14.529], [5.089, 6.247, 15.614], [6.987, 0.086, 15.316], [3.993, 5.75, 14.433], [2.649, 5.492, 15.452], [7.49, 7.563, 12.185], [2.231, 2.602, 16.375], [5.839, 8.645, 14.364], [8.398, 6.496, 18.104], [2.319, 7.756, 20.072], [9.887, 6.956, 16.288], [5.558, 3.037, 19.818], [7.251, 2.681, 17.56]]}, "run_times": ["melt and quench of 2 cells with the learned potential PET-MAD, 64 runs (163 atoms): 3,244 to 5,828 s each on 4 vCPUs (AMD EPYC, Intel Xeon).", "r²SCAN relaxation, 127 runs (163 atoms): 108 to 819 s each on 16 vCPUs (AMD EPYC, Intel Xeon).", "HSE06 single point, 4 runs (163 atoms): 756 to 891 s each on 16 vCPUs (AMD EPYC)."]}